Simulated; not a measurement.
{"formula": "Tl2PuI2Br4", "space_group": "Immm", "property": "magnetic ground state among collinear orders", "method": {"name": "r²SCAN+rVV10", "program": "dft", "known_error": "On compounds of Ce, Yb and the actinides in our tests, it told rightly whether a magnet has a net moment or is an antiferromagnet in 29 of 41, and gave moments to 30 of 43 that have no magnetic order."}, "notes": ["The moments are spins alone, and a site's is that within a sphere whose radius is about 0.4 of its atom's shortest bond.", "The values with spin–orbit coupling rest on a further run, with no atom moved and the spins started along c. All the others leave it out. A small change in an actinide's spin doesn't show that the coupling matters little.", "A partly filled 5f shell has several states in r²SCAN, and a calculation can end in one that is up to 0.1 eV per atom above the lowest, with another gap and another ranking of the magnetic orders. An order of the 5f electrons can distort a crystal far more here than it really does: in our tests it strained a cubic one by 3.5%.", "The moments on plutonium are the spins alone, without the orbital moment, which opposes the spin and is usually as large or larger. The real moments on plutonium, and their order, may be quite different, or they may vanish. With five 5f electrons plutonium's real moment is about 1 μB at most, and with six it is zero, so a larger spin here doesn't mean a larger real moment.", "r²SCAN puts the filled 5f levels of plutonium too high and the empty ones too low, so the real gap may be much wider than r²SCAN's, as it was by 1.5 to 2 eV in our tests of three dioxides."], "caution": "Some of these results are doubtful; see the notes after them.", "structure": {"cell": {"a": 7.373, "b": 7.645, "c": 11.955}, "sites": [["Tl", "4i", 0, 0, 0.3122], ["Pu", "2b", 0, 0.5, 0.5], ["I", "4j", 0.5, 0, 0.2509], ["Br", "8n", 0.2479, 0.2621, 0]], "relaxed_in": "r²SCAN+rVV10", "starting_structure": "a calculated one from the Alexandria database"}, "values": {"magnetic_order": "antiferromagnetic", "kind_of_order_is_decided_in_this_method": false, "net_moment_μB_per_formula_unit": 0.0, "site_moments_μB": {"Pu": [4.06, -4.06], "I": [0.05, -0.05], "Br": [0.04, -0.04]}, "with_spin_orbit": {"sizes_of_spin_moments_μB": {"Pu": 3.88}}, "without_it_on_the_same_k_points": {"sizes_of_spin_moments_μB": {"Pu": 4.06}}, "list_of_orders_from_another_structure_or_filling": [{"order": "the ground state's order (spins opposed in half of the Pu–Pu pairs at 7.49 Å and half at 7.85 Å)", "energy_meV_per_magnetic_atom": -200}, {"order": "spins opposed in none of the Pu–Pu pairs at 7.49 Å and all at 7.85 Å", "energy_meV_per_magnetic_atom": -8.5}, {"order": "spins opposed in all of the Pu–Pu pairs at 7.49 Å and half at 7.85 Å", "energy_meV_per_magnetic_atom": -6.6}, {"order": "parallel spins", "energy_meV_per_magnetic_atom": 0}]}, "ground_state": {"method": "r²SCAN+rVV10", "program": "dft", "energy_above_hull_meV_per_atom": 71}, "notes_on_the_results": {"notes": ["A run with spin–orbit coupling can settle in several states, so it was started both afresh and from the saved density of a run without the coupling. The start from the density gives the values with the coupling, since it ended 22 meV per Pu atom below the fresh start, which had a gap of 0.79 eV. These starts can't rule out a still lower state. Each run that read the density was on the DFT code, and its time includes a repeat of the run that saved it.", "By their coarse meshes of k-points, the list's energies can be several meV off.", "The crystal's relaxation began in space group I4/mmm with 9 atoms in the primitive cell, and didn't keep that symmetry.", "The magnetic order is undecided, since the lowest states are too close to rank with confidence. One of them has a net moment of 4.0 μB per formula unit, and the values are for another. Spins are opposed in all of the Pu–Pu pairs at 7.37 Å and in none at 7.65 Å. The spins form alternating (1 0 −1) layers, 6.3 Å apart. In the usual tetragonal axes of the undistorted crystal, they are (101) layers. With its spins parallel, the net moment is 4.00 μB per formula unit, which counts the spin outside the spheres too.", "This is the lowest state found from four collinear starts. The list's distances and energies, per Pu, are from rougher runs with fewer k-points, on the structure to which parallel spins first relaxed. With the two compared states relaxed and with the full k-points, this state lies 0.3 meV per Pu below parallel spins. The gap depends on the order: in r²SCAN+rVV10 and on the same k-points, another state, with a net moment of 4.0 μB per formula unit, has a gap that is 0.11 eV narrower.", "Parallel spins gain 290 meV per Pu by a distortion that changes the crystal's symmetry, to which an opposed order led, and the comparison allows for that. Much of that gain may come from another filling of the f orbitals, and not from the atoms' moves.", "The list is from before parallel spins gained 290 meV per Pu, so its differences hold much of that gain, and aren't couplings of the spins."]}}